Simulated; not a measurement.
{"formula": "Cs2TeO4", "space_group": "Pnma", "property": "surface energy and band edges", "of": {"face": "(0 0 1)", "termination": "O, with CsTeO at 1.67 Å beneath it as cut"}, "method": {"name": "r²SCAN on a slab, with HSE06 for the band edges that are marked so", "program": "dft", "known_error": "In our tests on ten faces, ionisation energies were on average 0.4 eV off in HSE06 and 0.8 in r²SCAN, and up to 1.1 and 1.7 too low (MgO), and seven faces' affinities 0.3 and 0.4 eV off on average, and up to 0.9 and 1.2; the surface energy is untested."}, "notes": ["The band edges are the crystal's own, and leave out the face's states in the gap.", "The cut isn't flat, but goes round some atoms.", "The cut breaks 24.5 Cs–O (3.10 to 3.35 Å) bonds per nm², for the two new faces together.", "The slab is bare and stoichiometric. A learned potential (PET-OMat) chose its cut and starting positions, from which r²SCAN relaxed it, with its middle held. A reconstruction may have been missed.", "The values leave out spin–orbit coupling.", "The remaining notes are on the crystal's structure and ground state.", "The gap in r²SCAN is typically 20 to 30% too narrow, by our tests."], "caution": "Some of these results are doubtful; see the notes after them.", "structure": {"cell": {"a": 8.554, "b": 6.673, "c": 11.719}, "sites": [["Cs", "4c", 0.0028, 0.25, 0.2121], ["Cs", "4c", 0.3317, 0.25, 0.9169], ["Te", "4c", 0.2799, 0.25, 0.5791], ["O", "4c", 0.1946, 0.25, 0.4361], ["O", "4c", 0.4924, 0.25, 0.5733], ["O", "8d", 0.2099, 0.0271, 0.6534]], "relaxed_in": "r²SCAN", "starting_structure": "a calculated one from the Materials Project", "slab": {"atoms": 56, "thickness_A": 23.4, "surface_cell": {"a": 6.67, "b": 8.55, "gamma": 90.0}}}, "values": {"surface_energy_J_per_m2": 0.32, "ionisation_energy_eV": 7.25, "electron_affinity_eV": 3.5, "ionisation_energy_hse06_eV": 8.09, "electron_affinity_hse06_eV": 3.16, "gap_at_face_eV": 3.18, "filled_surface_states_above_valence_top_eV": 0.57, "tensile_surface_stress_averaged_over_directions_N_per_m": -0.1, "outer_atoms_move_out_from_slab_middle_A": {"O": -0.64}}, "ground_state": {"method": "r²SCAN", "program": "dft", "energy_above_hull_meV_per_atom": 0, "magnetic_order": "none"}, "notes_on_the_results": {"notes": ["Relaxing moves O atoms by up to 1.1 Å, so the values are of a face that has rearranged, and may no longer end as it was cut.", "Another cut of this face gives 0.2 J/m².", "The remaining notes are on the crystal's structure and ground state.", "Only estimates put some other structures of this formula higher, so one may still be lower. They rest partly on a stored DFT result in the DFT code's r²SCAN+rVV10, shifted by a fit to the scale of the DFT code's r²SCAN, and partly on a structure that a learned potential relaxed, and DFT didn't."]}, "run_times": {"this_property": ["The learned potential PET-OMat, first guess at the structure, which DFT may not use (28 atoms): 21 s on 4 vCPUs (AMD EPYC).", "The learned potential PET-OMat, screening and relaxations of candidate slabs, 3 runs (at most 128 atoms): from 80 s (1 face) to 18 min (13 faces) on 16 vCPUs, summing to 24 min.", "r²SCAN relaxation in a fixed cell (56 atoms, 4 k-points, cell with vacuum, 11 steps): 4.2 min on 4 vCPUs (Intel Xeon).", "r²SCAN relaxation in a fixed cell, 7 runs (cell with vacuum): from 17 s (28 atoms, 6 k-points, 7 steps) to 80 s (84 atoms, 4 k-points, 7 steps) on 16 vCPUs (AMD EPYC), summing to 4.8 min.", "r²SCAN single point, 9 runs: from 16 s (28 atoms, 4 k-points, cell with vacuum) to 49 s (56 atoms, 6 k-points, cell with vacuum) on 4 vCPUs, summing to 4.1 min.", "r²SCAN single point, 6 runs (cell with vacuum): from 18 s (56 atoms, 9 k-points) to 43 s (84 atoms, 6 k-points) on 16 vCPUs (AMD EPYC), summing to 2.7 min.", "r²SCAN single point with band energies, 4 runs (cell with vacuum): from 39 s (56 atoms, 9 k-points, bands at 16 k-points) to 88 s (84 atoms, 6 k-points, bands at 14 k-points) on 16 vCPUs (AMD EPYC), summing to 4.3 min.", "r²SCAN single point with band energies (28 atoms, 12 k-points, bands at 1 k-point): 19 s on 4 vCPUs (AMD EPYC).", "HSE06 single point (28 atoms, 12 k-points): 18 s on 32 vCPUs (AMD EPYC).", "HSE06 single point, 4 runs (cell with vacuum): from 30 s (28 atoms, 4 k-points) to 2.3 min (56 atoms, 4 k-points) on 16 vCPUs (AMD EPYC), summing to 4.4 min.", "Together these used 11 vCPU-hours.", "These runs were for 4 cuts of its faces together."]}}